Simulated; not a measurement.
{"series": "AlN with 12 X on cation sites, in a cell of 48 formula units, with the dopants filling whole columns along c, stress-free", "what_changes": "the element X", "about": "These values are gathered from the members' own records, and the series may have further members that aren't given here. A pair of members is compared in the methods that have both. The methods disagree on it if two put it in opposite orders, each by more than any stated margin, and it's otherwise too close to tell if one is within that margin. Signs are counted likewise. A percentage is null where the mean size is within the margin. Agreement between methods doesn't show that they're right.", "quantities": [{"quantity": "the rock salt phase's energy over the wurtzite phase's, in meV per formula unit", "methods_and_checks": ["DFT, from structures that the learned potential PET-MAD proposed. Each semilocal functional has its own relaxations, and any other method is a single point on those of r²SCAN+rVV10. Rock salt's cations are always quasi-random. The nearest checks against measurements follow, for r²SCAN+rVV10. The dopant's share past which rock salt is lower than wurtzite, against where it first appears in films: 33% off on 4 values (mark 25%). This missed our marks. It's 49% against 35 to 40% in AlScN, 37% against 58% in ZnMgO, and 19% against 30% in AlCrN."], "members": [{"member": "Sc", "r²SCAN+rVV10": 169.0, "r²SCAN": 213.7, "PBEsol": 84.3, "LDA": 63.4, "HSE06": 171.3}, {"member": "B", "note": "No value, as the rock salt phase distorted past our own limit of 0.40 Å rms."}, {"member": "Y", "r²SCAN+rVV10": 379.2, "r²SCAN": 415.2, "PBEsol": 285.4, "LDA": 280.7, "HSE06": 379.9}, {"member": "La", "note": "No value, as the rock salt phase distorted past our own limit of 0.40 Å rms."}, {"member": "In", "r²SCAN+rVV10": 518.2, "r²SCAN": 563.8, "PBEsol": 445.3, "LDA": 445.0, "HSE06": 537.3}], "agreement": {"margin": 2.0, "all methods": {"on_each_member's_sign": {"agree": 3, "disagree": 0}, "on_each_pair's_order": {"agree": 3, "disagree": 0}}, "r²SCAN against r²SCAN+rVV10": {"on_each_member's_sign": {"agree": 3, "disagree": 0}, "on_each_pair's_order": {"agree": 3, "disagree": 0}, "mean_difference": 42.1, "mean_absolute_difference_as_percent_of_the_mean_size": 11.8, "mean_absolute_difference_in_changes_between_members_as_percent_of_their_mean_size": 2.7}, "PBEsol against r²SCAN+rVV10": {"on_each_member's_sign": {"agree": 3, "disagree": 0}, "on_each_pair's_order": {"agree": 3, "disagree": 0}, "mean_difference": -83.8, "mean_absolute_difference_as_percent_of_the_mean_size": 23.6, "mean_absolute_difference_in_changes_between_members_as_percent_of_their_mean_size": 6.0}, "LDA against r²SCAN+rVV10": {"on_each_member's_sign": {"agree": 3, "disagree": 0}, "on_each_pair's_order": {"agree": 3, "disagree": 0}, "mean_difference": -92.4, "mean_absolute_difference_as_percent_of_the_mean_size": 26.0, "mean_absolute_difference_in_changes_between_members_as_percent_of_their_mean_size": 9.3}, "HSE06 against r²SCAN+rVV10": {"on_each_member's_sign": {"agree": 3, "disagree": 0}, "on_each_pair's_order": {"agree": 3, "disagree": 0}, "mean_difference": 7.37, "mean_absolute_difference_as_percent_of_the_mean_size": 2.1, "mean_absolute_difference_in_changes_between_members_as_percent_of_their_mean_size": 5.3}}}, {"quantity": "the wurtzite phase's gap, in eV", "methods_and_checks": ["DFT, from structures that the learned potential PET-MAD proposed. Each semilocal functional has its own relaxations, and any other method is a single point on those of r²SCAN+rVV10. The gap counts a defect's level. The nearest checks against measurements follow. The HSE06 gap, against AlScN, AlBN, AlYN and ZnMgO films: 12% off on 13 values (mark 10%); the changes are 39% off; 7 of 8 go the right way. This missed our marks."], "members": [{"member": "Sc", "r²SCAN+rVV10": 3.85, "r²SCAN": 3.87, "PBEsol": 3.39, "LDA": 3.36, "HSE06": 4.76}, {"member": "B", "r²SCAN+rVV10": 5.1, "r²SCAN": 5.11, "PBEsol": 4.34, "LDA": 4.56, "HSE06": 5.86}, {"member": "Y", "r²SCAN+rVV10": 3.46, "r²SCAN": 3.49, "PBEsol": 2.94, "LDA": 3.0, "HSE06": 4.24}, {"member": "La", "r²SCAN+rVV10": 2.39, "r²SCAN": 2.43, "PBEsol": 1.91, "LDA": 1.98, "HSE06": 3.16}, {"member": "In", "r²SCAN+rVV10": 2.81, "r²SCAN": 2.82, "PBEsol": 2.29, "LDA": 2.47, "HSE06": 3.59}], "agreement": {"margin": 0.03, "all methods": {"on_each_member's_sign": {"agree": 5, "disagree": 0}, "on_each_pair's_order": {"agree": 10, "disagree": 0}}, "r²SCAN against r²SCAN+rVV10": {"on_each_member's_sign": {"agree": 5, "disagree": 0}, "on_each_pair's_order": {"agree": 10, "disagree": 0}, "mean_difference": 0.022, "mean_absolute_difference_as_percent_of_the_mean_size": 0.6, "mean_absolute_difference_in_changes_between_members_as_percent_of_their_mean_size": 1.2}, "PBEsol against r²SCAN+rVV10": {"on_each_member's_sign": {"agree": 5, "disagree": 0}, "on_each_pair's_order": {"agree": 10, "disagree": 0}, "mean_difference": -0.548, "mean_absolute_difference_as_percent_of_the_mean_size": 15.6, "mean_absolute_difference_in_changes_between_members_as_percent_of_their_mean_size": 9.9}, "LDA against r²SCAN+rVV10": {"on_each_member's_sign": {"agree": 5, "disagree": 0}, "on_each_pair's_order": {"agree": 10, "disagree": 0}, "mean_difference": -0.448, "mean_absolute_difference_as_percent_of_the_mean_size": 12.7, "mean_absolute_difference_in_changes_between_members_as_percent_of_their_mean_size": 7.4}, "HSE06 against r²SCAN+rVV10": {"on_each_member's_sign": {"agree": 5, "disagree": 0}, "on_each_pair's_order": {"agree": 10, "disagree": 0}, "mean_difference": 0.8, "mean_absolute_difference_as_percent_of_the_mean_size": 22.7, "mean_absolute_difference_in_changes_between_members_as_percent_of_their_mean_size": 4.8}}}, {"quantity": "the barrier to uniform reversal by the layered hexagonal structure, in meV per formula unit", "methods_and_checks": ["DFT, from structures that the learned potential PET-MAD proposed. Each semilocal functional has its own relaxations, and any other method is a single point on those of r²SCAN+rVV10. A barrier is its top over the starting state, so it leaves out the larger climb from any lower structure on the way. Barriers have no measured values. The nearest checks against measurements follow, for r²SCAN+rVV10. The steepest slope of a uniform reversal's energy against its polarisation, in stress-free cells, against alloy films' coercive fields: 4.0 times as large on 9 values (mark 50%). This missed our marks. In clamped AlScN it's 6 times. Films switch by nuclei and moving walls. That slope's relative changes, against those of coercive fields: the changes are 39% off; 12 of 14 go the right way. This met our marks."], "members": [{"member": "Sc", "r²SCAN+rVV10": 137.1, "r²SCAN": 147.5, "PBEsol": 100.3, "LDA": 94.9, "HSE06": 132.9}, {"member": "B", "note": "Its own record lists a doubt. In PBEsol the band by the layered hexagonal structure settled on another way than in r²SCAN+rVV10, so its top (345.1 meV per formula unit) isn't counted as this route's barrier. In LDA the band by the layered hexagonal structure settled on another way than in r²SCAN+rVV10, so its top (346.4 meV per formula unit) isn't counted as this route's barrier.", "r²SCAN+rVV10": 467.4, "r²SCAN": 470.1, "HSE06": 474.0}, {"member": "Y", "r²SCAN+rVV10": 310.0, "r²SCAN": 316.9, "PBEsol": 256.2, "LDA": 263.4, "HSE06": 298.3}, {"member": "La", "r²SCAN+rVV10": 335.1, "r²SCAN": 319.8, "PBEsol": 301.4, "LDA": 313.3, "HSE06": 311.7}, {"member": "In", "r²SCAN+rVV10": 359.2, "r²SCAN": 368.4, "PBEsol": 325.9, "LDA": 332.9, "HSE06": 360.9}], "agreement": {"margin": 2.0, "all methods": {"on_each_member's_sign": {"agree": 5, "disagree": 0}, "on_each_pair's_order": {"agree": 10, "disagree": 0}}, "r²SCAN against r²SCAN+rVV10": {"on_each_member's_sign": {"agree": 5, "disagree": 0}, "on_each_pair's_order": {"agree": 10, "disagree": 0}, "mean_difference": 2.78, "mean_absolute_difference_as_percent_of_the_mean_size": 2.8, "mean_absolute_difference_in_changes_between_members_as_percent_of_their_mean_size": 8.2}, "HSE06 against r²SCAN+rVV10": {"on_each_member's_sign": {"agree": 5, "disagree": 0}, "on_each_pair's_order": {"agree": 10, "disagree": 0}, "mean_difference": -6.2, "mean_absolute_difference_as_percent_of_the_mean_size": 3.0, "mean_absolute_difference_in_changes_between_members_as_percent_of_their_mean_size": 10.3}, "PBEsol against r²SCAN+rVV10": {"on_each_member's_sign": {"agree": 4, "disagree": 0}, "on_each_pair's_order": {"agree": 6, "disagree": 0}, "mean_difference": -39.4, "mean_absolute_difference_as_percent_of_the_mean_size": 13.8, "mean_absolute_difference_in_changes_between_members_as_percent_of_their_mean_size": 9.3}, "LDA against r²SCAN+rVV10": {"on_each_member's_sign": {"agree": 4, "disagree": 0}, "on_each_pair's_order": {"agree": 6, "disagree": 0}, "mean_difference": -34.2, "mean_absolute_difference_as_percent_of_the_mean_size": 12.0, "mean_absolute_difference_in_changes_between_members_as_percent_of_their_mean_size": 13.1}}}, {"quantity": "the barrier on the lowest free path found, in meV per formula unit", "methods_and_checks": ["DFT, from structures that the learned potential PET-MAD proposed. Each semilocal functional has its own relaxations, and any other method is a single point on those of r²SCAN+rVV10. A barrier is its top over the starting state, so it leaves out the larger climb from any lower structure on the way. On a free path the rows of atoms needn't reverse in step, so its barrier depends on the cell's size. The main method is r²SCAN+rVV10. The other methods have only the saddle that is highest in the main one. Barriers have no measured values. The nearest checks against measurements follow, for r²SCAN+rVV10. The steepest slope of a uniform reversal's energy against its polarisation, in stress-free cells, against alloy films' coercive fields: 4.0 times as large on 9 values (mark 50%). This missed our marks. In clamped AlScN it's 6 times. Films switch by nuclei and moving walls. That slope's relative changes, against those of coercive fields: the changes are 39% off; 12 of 14 go the right way. This met our marks."], "members": [{"member": "Sc", "r²SCAN+rVV10": 76.3, "r²SCAN": 74.1, "PBEsol": 73.3, "LDA": 75.7, "HSE06": 73.4}, {"member": "B", "r²SCAN+rVV10": 86.9, "r²SCAN": 82.8, "PBEsol": 89.6, "LDA": 94.4, "HSE06": 86.7}, {"member": "Y", "r²SCAN+rVV10": 78.6, "r²SCAN": 74.8, "PBEsol": 75.6, "LDA": 79.2, "HSE06": 74.0}, {"member": "La", "r²SCAN+rVV10": 65.1, "r²SCAN": 61.1, "PBEsol": 64.4, "LDA": 68.3, "HSE06": 61.7}, {"member": "In", "r²SCAN+rVV10": 96.9, "r²SCAN": 92.2, "PBEsol": 93.6, "LDA": 98.1, "HSE06": 91.7}], "agreement": {"margin": 2.0, "all methods": {"on_each_member's_sign": {"agree": 5, "disagree": 0}, "on_each_pair's_order": {"agree": 9, "disagree": 0, "too_close_to_tell": 1}}, "r²SCAN against r²SCAN+rVV10": {"on_each_member's_sign": {"agree": 5, "disagree": 0}, "on_each_pair's_order": {"agree": 9, "disagree": 0, "too_close_to_tell": 1}, "mean_difference": -3.76, "mean_absolute_difference_as_percent_of_the_mean_size": 4.7, "mean_absolute_difference_in_changes_between_members_as_percent_of_their_mean_size": 7.1}, "PBEsol against r²SCAN+rVV10": {"on_each_member's_sign": {"agree": 5, "disagree": 0}, "on_each_pair's_order": {"agree": 10, "disagree": 0}, "mean_difference": -1.46, "mean_absolute_difference_as_percent_of_the_mean_size": 3.1, "mean_absolute_difference_in_changes_between_members_as_percent_of_their_mean_size": 19.3}, "LDA against r²SCAN+rVV10": {"on_each_member's_sign": {"agree": 5, "disagree": 0}, "on_each_pair's_order": {"agree": 10, "disagree": 0}, "mean_difference": 2.38, "mean_absolute_difference_as_percent_of_the_mean_size": 3.2, "mean_absolute_difference_in_changes_between_members_as_percent_of_their_mean_size": 25.3}, "HSE06 against r²SCAN+rVV10": {"on_each_member's_sign": {"agree": 5, "disagree": 0}, "on_each_pair's_order": {"agree": 9, "disagree": 0, "too_close_to_tell": 1}, "mean_difference": -3.26, "mean_absolute_difference_as_percent_of_the_mean_size": 4.0, "mean_absolute_difference_in_changes_between_members_as_percent_of_their_mean_size": 15.8}}}, {"quantity": "the polarisation that reverses by the layered hexagonal structure, in μC/cm²", "methods_and_checks": ["DFT, from structures that the learned potential PET-MAD proposed. Each semilocal functional has its own relaxations, and any other method is a single point on those of r²SCAN+rVV10. The nearest checks against measurements follow, for r²SCAN+rVV10. The polarisation, against the remanent one of AlScN, AlBN, AlYN, AlGdN, GaScN and ZnMgO films: 7% off on 15 values (mark 10%); the changes are 37% off; 6 of 6 go the right way. This met our marks."], "members": [{"member": "Sc", "r²SCAN+rVV10": 116.6, "r²SCAN": 116.8, "PBEsol": 115.4, "LDA": 116.5}, {"member": "B", "r²SCAN+rVV10": 145.6, "r²SCAN": 145.3, "PBEsol": 144.3, "LDA": 146.6}, {"member": "Y", "r²SCAN+rVV10": 112.4, "r²SCAN": 112.2, "PBEsol": 111.3, "LDA": 112.9}, {"member": "La", "r²SCAN+rVV10": 114.7, "r²SCAN": 114.2, "PBEsol": 114.0, "LDA": 115.9}, {"member": "In", "r²SCAN+rVV10": 127.2, "r²SCAN": 126.8, "PBEsol": 126.9, "LDA": 129.2}], "agreement": {"margin": 0.3, "all methods": {"on_each_member's_sign": {"agree": 5, "disagree": 0}, "on_each_pair's_order": {"agree": 10, "disagree": 0}}, "r²SCAN against r²SCAN+rVV10": {"on_each_member's_sign": {"agree": 5, "disagree": 0}, "on_each_pair's_order": {"agree": 10, "disagree": 0}, "mean_difference": -0.24, "mean_absolute_difference_as_percent_of_the_mean_size": 0.3, "mean_absolute_difference_in_changes_between_members_as_percent_of_their_mean_size": 2.0}, "PBEsol against r²SCAN+rVV10": {"on_each_member's_sign": {"agree": 5, "disagree": 0}, "on_each_pair's_order": {"agree": 10, "disagree": 0}, "mean_difference": -0.92, "mean_absolute_difference_as_percent_of_the_mean_size": 0.7, "mean_absolute_difference_in_changes_between_members_as_percent_of_their_mean_size": 3.2}, "LDA against r²SCAN+rVV10": {"on_each_member's_sign": {"agree": 5, "disagree": 0}, "on_each_pair's_order": {"agree": 10, "disagree": 0}, "mean_difference": 0.92, "mean_absolute_difference_as_percent_of_the_mean_size": 0.8, "mean_absolute_difference_in_changes_between_members_as_percent_of_their_mean_size": 6.2}}}]}